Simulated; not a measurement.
{"film": "amorphous In–Ga–Zn oxide (In:Ga:Zn = 3:1:1)", "defect": "an oxygen vacancy", "method": "Plane-wave PAW DFT in VASP 6.6.1, with the potentials In_d, Ga_d_GW, Zn, O and H, at 450 eV, in a periodic amorphous cell of about 72 metal atoms, made self-consistent at the one k-point (¼, ¼, ¼). Each run begins with a rough one in PBEsol, which in a charged cell gives a BRMIX warning, as it starts from neutral atoms. Every run is a single point at a structure that r²SCAN relaxed in our DFT code, in a cell that a learned potential had quenched. A defect's structure is a minimum from a search about one site. It needn't be the lowest there, nor its charge the stable one. The cell has one defect for about 100 O, and a uniform background cancels any charge. Its O are matched to the perfect film's by the least movement, which also names any vacant site, and a distance from the defect is from the nearest of that site and its H. The O K edge is the absorption of X-rays by one O's 1s electron, in the dipole approximation, as the mean of three polarisations. The cell is made self-consistent, without spin, with a whole 1s electron or half of one taken from that O and from the cell, in the meta-GGA r²SCAN or LAK. With that density held, the empty levels are found at four special k-points. A line's energy is its level, plus the cost in total energy of the whole hole in the same functional, plus one constant for each method, which puts crystalline ZnO's highest peak at 537.6 eV, the median of seven published spectra, which span 1.1 eV. Lines are Gaussians, 1 eV wide at half height, and there are no vibrations or excitations of a second electron. Everything is for 528 to 548 eV. The edge is where the cross-section first reaches 0.25 Mb, the mean energy is weighted by it, and a peak is a maximum that stands out by 3% of the highest. An initial-state shift is the depth of r²SCAN's 1s level with no hole, less the mean in the perfect cell. For that, the levels of the half of the atoms that lie furthest from the defect are aligned with the perfect cell's. The O is the hydroxyl's, or at a vacancy the one within 4 Å whose level the vacancy changes most, up or down. It's compared with the O at the same site of the perfect film. A film's spectrum would be the mean over all its O. The initial-state shifts aren't corrected for the charged defect's periodic images or background. In, Ga and Zn count as bonded to O within 2.65, 2.35 and 2.5 Å, and to H within 2.45, 2.2 and 2.25, and H to O within 1.3.", "film's_making": "The film is modelled by 8 cubic, periodic and stoichiometric cells of 168 atoms, with no surface and no hydrogen of their own. A learned potential cooled each from a melt, at 10 K/ps from 1,900 to 700 K, at no pressure. r²SCAN relaxed the cells to zero pressure, though a cube keeps a shear stress of about 1 GPa, and aged them: it put a vacancy (neutral, and +2) or a proton at each O, or a hydride beside each metal atom, relaxed, undid that and relaxed again, and kept any form that was over 0.04 eV lower with no O–O or metal–metal bond. A wider search can still find lower ones. A sputtered or ALD film isn't made so, and its structure may differ.", "known_errors": "At three sites in r²SCAN with a whole hole, a 3×3×3 mesh in place of the four k-points changed the cross-section by 1% on average, and moved the edge and peaks by at most 0.1 eV, though a faint peak can come or go. No larger cell was tried, and no second code has repeated a spectrum.", "lab_check": "Six measured peaks of crystalline β-Ga₂O₃, In₂O₃ and Mg(OH)₂ were compared with our nearest ones. On the scale that we had fixed beforehand, from the highest peaks of ZnO and MgO, r²SCAN's with a whole hole were 1.0 eV off on average, or 30% of the peaks' spacing, which misses our bar of 15%. That matched different peaks of MgO, so after seeing the spectra we set the scale here on ZnO alone. On it the miss is 0.5 eV (15%) with a whole hole in either functional, which is no fresh test. Half a hole does as well on the oxides, but gives no separate first peak in the hydroxide. The heights weren't checked, and we found no measured spectrum of a film like these or of a defect.", "series": "O K edges: oxygen vacancies in amorphous In–Ga–Zn oxide (In:Ga:Zn = 3:1:1)", "cell": {"name": "cell 7, site 151", "atoms_with_no_defect": "In42 Ga14 Zn14 O98", "side_Å": 12.91, "film's_density_g/cm³": 6.27}, "charge": "+2", "metals_about_the_vacant_site_in_the_perfect_film": "In4", "atoms_within_4_Å_of_the_defect_or_described_below,_by_their_numbers_in_this_cell,_xyz_in_Å": "the vacant site: 0.00 0.00 0.00; O 85: 0.06 1.68 0.42; In 5: -1.59 1.00 -1.05; In 34: 2.19 1.07 0.19; In 20: -0.30 0.76 2.33; O 112: 1.74 -0.17 1.84; O 145: -1.48 -0.93 -1.99; In 29: -0.40 -2.54 -1.01; O 156: -1.15 -1.03 2.34; O 90: 1.51 -2.49 -0.18; O 144: -2.87 0.67 0.56; O 135: 0.74 0.71 -3.08; Zn 65: 1.79 -2.11 1.79; O 162: 3.02 0.03 -1.38; In 11: -2.90 -1.39 1.36; O 142: -0.98 2.64 -2.09; O 143: -1.82 -3.01 0.44; O 133: 2.37 2.87 -1.12; O 106: -1.74 2.32 2.58; In 4: 2.59 -2.24 -1.97; O 158: 0.75 -2.61 -2.89; In 31: -0.68 3.72 1.20", "about_this_form": ["A wider search in r²SCAN has since found a lower form at this site and charge.", "The film doesn't go back once this defect is undone, so its changes include a lasting rearrangement."], "O": "atom 145", "is": "the most changed O within 4 Å", "neighbours_(and_how_many_O_each_metal_has)": "In at 2.15 Å (5 O), In at 2.17 Å (5 O), In at 2.27 Å (6 O), In at 2.38 Å (6 O)", "from_the_defect_Å": 2.65, "in_the_perfect_film": "In at 2.09 Å (5 O), In at 2.14 Å (6 O), In at 2.18 Å (6 O), In at 2.31 Å (6 O)", "moved_from_there_Å": 0.23, "initial-state_shift_in_r²SCAN_eV": 0.59, "of_which_the_change_from_the_perfect_film_eV": 0.31, "absorption_in_the_perfect_film": {"cross-section_in_Mb_at_every_0.5_eV_from_528_eV": {"r²SCAN, whole hole": "0.00 0.00 0.00 0.00 0.00 0.01 0.05 0.14 0.30 0.51 0.78 1.02 1.12 1.01 0.76 0.66 0.69 0.65 0.61 0.63 0.70 0.79 0.80 0.77 0.71 0.61 0.52 0.45 0.37 0.31 0.27 0.25 0.24 0.23 0.23 0.21 0.22 0.26 0.31 0.33 0.35", "r²SCAN, half a hole": "0.00 0.00 0.00 0.00 0.01 0.04 0.10 0.21 0.34 0.51 0.73 0.98 1.17 1.05 0.86 0.85 0.82 0.72 0.69 0.75 0.86 0.93 0.99 1.03 0.93 0.80 0.71 0.59 0.49 0.42 0.35 0.31 0.29 0.28 0.25 0.24 0.28 0.31 0.34 0.37 0.40", "LAK, whole hole": "0.00 0.00 0.00 0.00 0.00 0.01 0.05 0.15 0.30 0.50 0.76 0.99 1.09 1.00 0.76 0.66 0.67 0.63 0.58 0.60 0.67 0.75 0.77 0.74 0.69 0.59 0.50 0.44 0.37 0.31 0.27 0.25 0.24 0.23 0.22 0.21 0.22 0.27 0.31 0.33 0.35"}, "peaks_in_eV_(and_Mb)": {"r²SCAN, whole hole": "534.0 (1.12), 538.8 (0.81)", "r²SCAN, half a hole": "534.0 (1.17), 539.4 (1.03)", "LAK, whole hole": "534.1 (1.09), 538.8 (0.77)"}, "edge_eV": {"r²SCAN, whole hole": 531.85, "r²SCAN, half a hole": 531.66, "LAK, whole hole": 531.84}, "mean_energy_eV": {"r²SCAN, whole hole": 538.13, "r²SCAN, half a hole": 538.33, "LAK, whole hole": 538.14}}, "absorption_with_the_defect": {"cross-section_in_Mb_at_every_0.5_eV_from_528_eV": {"r²SCAN, whole hole": "0.00 0.00 0.00 0.00 0.00 0.02 0.09 0.26 0.54 0.84 1.09 1.15 1.12 1.02 0.72 0.50 0.51 0.60 0.65 0.59 0.60 0.65 0.65 0.64 0.58 0.49 0.41 0.35 0.29 0.24 0.23 0.23 0.24 0.26 0.26 0.25 0.24 0.28 0.35 0.40 0.43", "r²SCAN, half a hole": "0.00 0.00 0.00 0.00 0.01 0.05 0.16 0.34 0.54 0.78 1.02 1.20 1.40 1.27 0.85 0.65 0.66 0.75 0.74 0.73 0.78 0.82 0.86 0.84 0.75 0.65 0.54 0.44 0.34 0.30 0.30 0.29 0.29 0.29 0.27 0.25 0.28 0.34 0.39 0.43 0.48", "LAK, whole hole": "0.00 0.00 0.00 0.00 0.01 0.04 0.11 0.29 0.57 0.85 1.05 1.10 1.10 1.01 0.69 0.49 0.49 0.57 0.63 0.57 0.57 0.62 0.62 0.62 0.57 0.48 0.40 0.34 0.29 0.24 0.22 0.24 0.25 0.26 0.26 0.24 0.24 0.28 0.35 0.40 0.43"}, "peaks_in_eV_(and_Mb)": {"r²SCAN, whole hole": "533.4 (1.15), 536.9 (0.65), 538.6 (0.66)", "r²SCAN, half a hole": "534.1 (1.42), 539.1 (0.87)", "LAK, whole hole": "534.0 (1.10), 536.9 (0.63), 538.7 (0.63)"}, "edge_eV": {"r²SCAN, whole hole": 531.47, "r²SCAN, half a hole": 531.26, "LAK, whole hole": 531.4}, "mean_energy_eV": {"r²SCAN, whole hole": 537.8, "r²SCAN, half a hole": 537.88, "LAK, whole hole": 537.79}}, "change_from_the_perfect_film_eV": {"edge": {"r²SCAN, whole hole": -0.38, "r²SCAN, half a hole": -0.4, "LAK, whole hole": -0.43}, "mean energy": {"r²SCAN, whole hole": -0.33, "r²SCAN, half a hole": -0.45, "LAK, whole hole": -0.35}}, "run_times": ["r²SCAN ground state, with core levels and field gradients, in VASP, 2 runs (167 to 168 atoms): 625 to 641 s each on 16 vCPUs (AMD EPYC, Intel Xeon).", "r²SCAN single point with a core hole, and its absorption at that density, in VASP, 2 runs (167 to 168 atoms): 2,740 to 2,920 s each on 16 vCPUs (AMD EPYC).", "r²SCAN single point with half a core hole, and its absorption at that density, in VASP, 2 runs (167 to 168 atoms): 2,163 to 2,867 s each on 16 vCPUs (AMD EPYC).", "LAK single point with a core hole, and its absorption at that density, in VASP, 2 runs (167 to 168 atoms): 1,451 to 1,577 s each on 16 vCPUs (AMD EPYC, Intel Xeon).", "LAK ground state, with core levels and field gradients, in VASP, 2 runs (167 to 168 atoms): 775 to 808 s each on 16 vCPUs (AMD EPYC, Intel Xeon)."]}